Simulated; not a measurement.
{"material": "amorphous La₆₀Zr₄₀ oxynitride with 5% N", "nominal_atomic_percent": {"La": 22.57, "N": 3.12, "O": 59.27, "Zr": 15.05}, "how_its_cells_were_made": "The learned potential PET-MAD-S 1.6 cooled 6 melts of about 100 atoms (starting temperature 3900 to 4400 K) at 87 to 290 K/ps, with its pressure corrected to DFT's, to 45% of their starting temperature, and then to 300 K in a few ps. VASP, in r²SCAN+rVV10 without spin, then relaxed each glass's atoms and volume at 0 K. Springs kept the hot anions from pairing. So fast a quench leaves more disorder than a real glass has, and the composition may really crystallise or unmix.", "cell": "Number 2 of 6. One cell's values scatter about the glass's.", "atoms_in_the_cell": {"La": 23, "N": 3, "O": 60, "Zr": 15}, "structure": {"method": "A learned potential's quench, last relaxed in r²SCAN+rVV10 by our DFT code.", "cubic_cell_side_angstrom": 11.638, "positions_angstrom": {"La": [[6.06, 1.49, 4.25], [1.86, 9.38, 6.18], [9.29, 11.61, 5.11], [6.13, 3.56, 9.73], [2.64, 6.97, 3.24], [0.89, 0.89, 4.61], [10.12, 3.45, 10.93], [11.07, 8.84, 3.5], [11.56, 5.98, 5.72], [1.65, 1.09, 10.44], [3.88, 1.17, 7.5], [8.74, 5.33, 3.73], [7.02, 8.71, 2.78], [4.56, 7.52, 11.58], [0.09, 3.01, 7.52], [11.17, 6.81, 0.36], [8.78, 8.31, 6.33], [3.17, 2.07, 2.13], [8.01, 0.84, 8.25], [10.98, 9.94, 8.84], [5.17, 11.08, 0.15], [6.13, 5.58, 6.32], [9.5, 10.78, 0.56]], "N": [[6.12, 6.16, 1.86], [9.35, 1.57, 0.6], [1.91, 5.24, 7.15]], "O": [[0.6, 2.37, 2.65], [2.81, 2.79, 0.01], [2.6, 7.99, 8.35], [6.38, 1.39, 11.25], [0.13, 8.02, 10.1], [2.87, 9.31, 11.07], [6.58, 7.75, 5.24], [5.29, 9.31, 9.98], [4.77, 9.1, 1.8], [6.76, 9.25, 7.53], [0.22, 6.46, 2.59], [1.99, 9.42, 2.62], [1.57, 10.71, 8.37], [1.54, 5.37, 9.95], [8.57, 3.43, 8.99], [6.74, 5.5, 8.63], [8.48, 10.4, 9.96], [6.95, 7.49, 10.98], [0.52, 4.52, 0.62], [1.15, 7.71, 4.81], [10.63, 4.23, 4.4], [3.3, 4.58, 2.07], [10.54, 0.05, 2.85], [5.9, 1.7, 8.4], [8.77, 7.69, 8.68], [8.51, 5.77, 6.53], [2.4, 0.01, 0.97], [1.61, 4.83, 4.28], [8.9, 7.05, 1.72], [2.94, 11.45, 4.7], [7.53, 3.97, 0.09], [8.78, 9.56, 4.15], [9.9, 4.06, 1.92], [11.29, 2.03, 9.5], [7.37, 0.92, 6.1], [3.84, 8.74, 4.74], [5.82, 10.52, 4.38], [11.52, 8.09, 7.31], [4.75, 0.3, 2.4], [8.14, 1.8, 3.1], [6.71, 4.31, 4.41], [2.41, 2.63, 8.74], [11.19, 9.07, 1.17], [9.35, 10.64, 7.25], [10.88, 5.35, 8.14], [2.48, 6.8, 0.76], [4.44, 3.97, 7.25], [9.36, 5.73, 10.72], [0.12, 10.94, 11.03], [2.01, 2.38, 6.1], [10.81, 1.57, 6.01], [4.26, 5.61, 4.64], [4.16, 5.12, 10.41], [0.03, 10.44, 5.19], [9.87, 7.12, 4.61], [4.13, 2.84, 4.34], [4.13, 10.29, 7.2], [3.73, 0.1, 9.7], [7.32, 10.36, 1.18], [5.68, 2.89, 2.12]], "Zr": [[7.31, 8.87, 9.45], [2.51, 4.82, 0.14], [10.07, 1.94, 2.42], [0.88, 6.86, 8.65], [3.02, 4.52, 8.67], [5.23, 4.7, 3.01], [1.42, 9.92, 0.66], [2.99, 4.12, 5.56], [7.73, 6.07, 0.47], [5.45, 9.35, 5.9], [0.24, 4.44, 2.75], [3.34, 9.79, 9.1], [3.8, 10.3, 3.28], [7.32, 2.24, 1.07], [8.82, 5.56, 8.55]]}}, "density": {"method": "The volume that VASP's r²SCAN+rVV10 gave after the learned potential's quench.", "known_error": "It was 4% from the measured density (root mean square) in 45 oxide glasses and dense films.", "g_per_cm3": 5.86}, "thermal_conductivity": {"method": "Calculated by the harmonic theory of Allen and Feldman, in r²SCAN+rVV10 without spin, by our plane-wave PAW DFT code. That relaxed the cell's atoms again at its volume, to 0.003 eV/Å, and found its force constants by perturbation theory, at 500 eV and Γ. They were interpolated to 4×4×4 wavevectors, with the long-ranged forces of the Born charges. A mode's diffusivity sums its couplings to the others by the heat flux, and we gave that sum's delta function a Gaussian's standard deviation of 0.92 meV, which is four spacings of the lower half of the modes. The modes have Bose–Einstein statistics, and the structure is frozen at every temperature. Anharmonicity, the long free paths of sound waves, any electrons' heat and a film's interfaces are left out.", "known_error": "It usually reads low, and it failed its check on films. For about 55 bulk oxide glasses at room temperature, it gave a median 0.8 of the measured value, and 0.65 to 1.1 for eight in ten. About a quarter of those were measured as diffusivities, which we multiplied by our own heat capacities. For 19 oxide and nitride films the median was 0.8 too, but that range was 0.5 to 1.6, and it predicted the changes between one laboratory's films no better than assuming none. In–Zn and In–Ga–Zn oxides read 0.45 to 0.75, and no oxide of Hf or Zr could be checked. Other temperatures are nearly unchecked, and the cold values can be much lower still, as Si₃N₄'s was at 100 K.", "at_300_k_w_per_m_k": 0.747, "along_x_y_and_z_at_300_k_w_per_m_k": [0.734, 0.692, 0.815], "by_temperature_w_per_m_k": {"100 K": 0.406, "150 K": 0.546, "200 K": 0.641, "250 K": 0.704, "300 K": 0.747, "400 K": 0.798, "500 K": 0.825, "600 K": 0.84}}, "dielectric_response": {"method": "Perturbation theory in r²SCAN+rVV10 by our DFT code, on a shifted 2×2×2 mesh, with the ions' part from the harmonic modes at Γ. One soft mode can dominate that part in a cell.", "known_error": "These weren't themselves checked against measurements. In 356 oxide cells both constants were a median 2% above those of a method in VASP, whose static constant erred by about 25% against measured oxides. That one was 1.6 to 1.8 times too high for five of nine films with much La or Zr, and only 0.4 to 0.6 of the four highest measured constants, those of Nb₂O₅, SrTa₂O₆, LaLuO₃ and a bismuth borate.", "electronic_dielectric_constant": 4.46, "static_dielectric_constant": 22.9, "mean_born_charges_e": {"La": 4.14, "N": -3.13, "O": -2.64, "Zr": 4.85}}, "notes_on_the_results": {"remarks": ["2 of the 6 melts showed Bragg peaks at first, and ended amorphous only when cooled again, faster."]}, "run_times": ["r²SCAN+rVV10 relaxation, perturbation theory with a field and Allen–Feldman sums in our DFT code (101 atoms): 659 s on 16 vCPUs (AMD EPYC)."]}